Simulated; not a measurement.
{"material": "amorphous In₈₆Sn₁₄ oxide", "family": "amorphous oxide semiconductors", "design": {"base": "In", "second": "Sn", "second_percent": 14, "third": null, "third_percent": 0, "fourth": null, "fourth_percent": 0}, "nominal_atomic_percent": {"In": 33.46, "O": 61.09, "Sn": 5.45}, "method": "One cell of this glass, which learned potentials quenched from the melt and DFT then relaxed. One cell's values scatter about the glass's. Springs kept the hot anions from pairing. So fast a quench leaves more disorder than a real glass has, and the composition may really crystallise or unmix. VASP then calculated the cells in r²SCAN+rVV10 at one k-point, without spin. A cell counts as relaxed if no force is over 0.15 eV/Å. A learned potential proposes how the ions follow a strain or a field, and directions in which it slides are pinned. That can leave one cell's modulus a fifth too high. The moduli are Voigt's averages, an upper bound. Neighbours are counted within 1.32 times the cation's usual distance to its three nearest anions, and their means are over the cations. The mean bond length averages each kind of bond's median. The formation energy is from the elements' crystals and molecules, whose runs had their own cutoff and k-meshes, with no correction. The electrons' responses are plain r²SCAN's. ε∞ is from our DFT code, by perturbation theory on a 3×3×3 mesh, with the cells as VASP had relaxed them. The ions' part of κ is VASP's, with Born charges from a finite field at one k-point. The spectrum is VASP's, of independent electrons on a 3×3×3 mesh, with the empty bands raised by HSE06's shift. Tauc's line is fitted where α is 30,000 to 200,000 per cm, and no gap is given where it ends well below the cells' lowest transitions. The index is at 633 nm, from our DFT code's ε∞, with that spectrum's dispersion.", "check_against_measurements": {"summary": "Against measurements on dense films and bulk glasses of oxides and oxynitrides, this method's mean error, and its root-mean-square error in a change, were: density 1% low and 5% (45 cases); Young's modulus 18% low and 21% (29 cases); index 1% high and 3% (34 cases); dielectric constant κ 3% low and 37% (76 cases); Tauc gap 13% low and 23% (31 cases, and 1 with no value). Over amorphous materials of all sorts, they were 1% high and 2% for 50 bond lengths, and 1% high and 13% for 53 coordination numbers. No formation energy or thermal conductivity was compared. Those cases had ε∞ from VASP's finite field at one k-point, so the index and κ with our DFT code's ε∞ haven't been compared with measurements.", "properties": {"density": {"bar": "met", "least_change_taken_as_resolved": "12%"}, "Young's modulus": {"bar": "missed, with an error in a change of 21% (23% among films), against a bar of 11% and 64% for predicting no change", "least_change_taken_as_resolved": "26%"}, "refractive index": {"bar": "missed, with an error in a change of 4.1% among films, against a bar of 3.5% and 19% for predicting no change", "least_change_taken_as_resolved": "7%"}, "dielectric constant κ": {"bar": "missed, with an error in a change of 37% (45% among films), against a bar of 15% and 90% for predicting no change", "least_change_taken_as_resolved": "57%"}, "mean bond length": {"bar": "missed, with an error in a change of 2.7% among films, against a bar of 2% and 22% for predicting no change", "least_change_taken_as_resolved": "4%"}, "mean coordination number": {"bar": "missed, with an error in a change of 13% (15% among films), against a bar of 10% and 69% for predicting no change", "least_change_taken_as_resolved": "17%"}}}, "atoms_in_the_cell": {"In": 34, "O": 63, "Sn": 6}, "density_g_per_cm3": 6.98, "youngs_modulus_gpa": 122.838, "mean_coordination": 5.925, "mean_bond_length_angstrom": 2.162, "formation_energy_ev_per_atom": -1.794, "static_dielectric_constant": 15.622, "refractive_index": 2.216, "bulk_modulus_gpa": 116.779, "shear_modulus_gpa": 46.365, "electronic_dielectric_constant": 4.583, "hse06_gap_between_levels_at_gamma_ev": 1.924, "failures": [], "structure_from_the_learned_potential": {"cubic_cell_side_angstrom": 11.037, "positions_angstrom": {"In": [[1.285, 2.276, 10.148], [0.036, 2.121, 6.867], [10.5, 4.92, 9.073], [0.394, 2.467, 2.98], [5.517, 4.125, 6.453], [6.691, 1.054, 0.688], [9.584, 7.633, 3.598], [3.248, 8.065, 5.137], [8.93, 8.747, 0.371], [5.654, 1.617, 3.533], [2.303, 8.06, 2.215], [9.149, 4.863, 6.27], [3.624, 10.235, 0.009], [4.562, 4.855, 10.422], [6.837, 7.241, 5.102], [1.925, 10.573, 8.03], [9.543, 0.465, 9.771], [8.1, 3.781, 3.537], [7.35, 6.915, 8.576], [0.897, 8.203, 10.05], [9.247, 9.373, 7.2], [9.134, 3.22, 0.61], [0.307, 7.258, 6.952], [8.376, 10.824, 3.274], [6.742, 9.964, 9.194], [2.971, 2.287, 5.414], [5.302, 10.398, 5.875], [2.432, 4.913, 7.587], [0.242, 10.838, 1.415], [4.712, 1.608, 8.763], [8.11, 1.397, 6.398], [3.854, 7.805, 8.189], [0.474, 10.415, 4.943], [4.714, 5.144, 3.549]], "O": [[9.497, 6.342, 7.72], [7.467, 8.304, 6.757], [7.998, 10.604, 10.941], [5.168, 8.735, 4.506], [1.811, 1.668, 1.633], [8.447, 5.893, 4.53], [5.227, 6.0, 5.502], [6.163, 3.57, 4.41], [0.258, 6.473, 3.315], [7.443, 4.244, 1.602], [2.728, 9.024, 9.475], [0.937, 6.421, 8.907], [7.11, 5.087, 7.538], [4.213, 8.712, 1.51], [10.55, 1.512, 0.331], [1.556, 4.337, 2.477], [0.944, 2.962, 4.931], [0.288, 9.135, 7.952], [8.643, 4.75, 10.094], [6.352, 5.943, 10.358], [9.996, 3.901, 2.451], [2.964, 4.533, 5.598], [3.71, 3.17, 3.57], [7.733, 8.663, 3.741], [8.05, 2.07, 10.261], [7.072, 0.393, 4.906], [2.848, 0.773, 9.518], [4.335, 4.823, 1.465], [10.64, 9.734, 10.651], [9.412, 3.295, 7.87], [3.922, 2.923, 7.263], [2.966, 6.53, 3.654], [1.889, 9.751, 1.001], [0.044, 4.196, 11.006], [6.375, 10.664, 2.384], [10.35, 8.585, 5.429], [3.514, 9.433, 6.76], [2.417, 6.999, 6.73], [5.662, 3.198, 9.748], [0.24, 5.402, 5.94], [5.355, 0.09, 10.393], [9.765, 9.432, 2.267], [4.269, 0.788, 4.808], [6.679, 2.511, 7.367], [1.842, 9.142, 4.003], [8.321, 11.036, 8.105], [0.256, 0.983, 8.712], [2.951, 3.403, 10.684], [5.693, 8.21, 8.899], [1.037, 3.547, 8.267], [5.582, 0.006, 7.763], [7.021, 8.13, 0.889], [4.963, 1.855, 1.57], [10.685, 0.544, 3.338], [6.138, 6.608, 2.822], [8.51, 8.481, 9.304], [9.288, 6.653, 1.349], [7.933, 1.75, 2.415], [1.189, 7.02, 0.756], [9.01, 3.013, 5.25], [9.955, 0.326, 6.092], [3.973, 5.739, 8.651], [1.65, 0.686, 6.248]], "Sn": [[3.309, 3.051, 1.607], [1.489, 5.127, 4.388], [0.082, 5.51, 1.512], [5.94, 8.713, 2.52], [7.23, 6.12, 1.081], [7.502, 3.545, 8.929]]}}, "structure_relaxed_by_dft": {"cubic_cell_side_angstrom": 11.019, "positions_angstrom": {"In": [[1.287, 2.266, 10.157], [0.037, 2.11, 6.857], [10.494, 4.896, 9.065], [0.398, 2.463, 2.958], [5.486, 4.14, 6.456], [6.675, 1.059, 0.678], [9.567, 7.62, 3.593], [3.256, 8.037, 5.138], [8.914, 8.735, 0.368], [5.633, 1.613, 3.526], [2.297, 8.048, 2.215], [9.124, 4.855, 6.265], [3.615, 10.231, 0.027], [4.558, 4.855, 10.394], [6.822, 7.236, 5.094], [1.935, 10.557, 8.028], [9.527, 0.467, 9.757], [8.08, 3.784, 3.536], [7.344, 6.91, 8.558], [0.885, 8.186, 10.022], [9.24, 9.369, 7.186], [9.108, 3.205, 0.624], [0.307, 7.235, 6.942], [8.367, 10.817, 3.282], [6.722, 9.951, 9.177], [2.962, 2.275, 5.406], [5.299, 10.372, 5.869], [2.438, 4.885, 7.589], [0.232, 10.813, 1.415], [4.697, 1.609, 8.756], [8.081, 1.404, 6.401], [3.844, 7.783, 8.186], [0.48, 10.39, 4.939], [4.703, 5.139, 3.544]], "O": [[9.49, 6.329, 7.723], [7.459, 8.306, 6.742], [7.986, 10.588, 10.932], [5.162, 8.723, 4.492], [1.806, 1.682, 1.561], [8.432, 5.883, 4.519], [5.201, 6.016, 5.503], [6.143, 3.574, 4.412], [0.261, 6.471, 3.306], [7.422, 4.234, 1.6], [2.728, 9.004, 9.478], [0.957, 6.392, 8.897], [7.108, 5.085, 7.515], [4.208, 8.692, 1.504], [10.51, 1.508, 0.352], [1.558, 4.33, 2.465], [0.938, 2.95, 4.918], [0.296, 9.118, 7.939], [8.641, 4.734, 10.087], [6.357, 5.923, 10.323], [9.979, 3.911, 2.458], [2.967, 4.521, 5.585], [3.699, 3.151, 3.553], [7.724, 8.659, 3.735], [8.028, 2.062, 10.238], [7.055, 0.397, 4.902], [2.842, 0.775, 9.525], [4.344, 4.833, 1.457], [10.628, 9.724, 10.632], [9.384, 3.262, 7.86], [3.892, 2.922, 7.268], [2.96, 6.518, 3.642], [1.889, 9.744, 1.025], [0.055, 4.173, 10.993], [6.362, 10.66, 2.381], [10.339, 8.557, 5.424], [3.515, 9.412, 6.766], [2.408, 6.972, 6.717], [5.657, 3.189, 9.753], [0.224, 5.385, 5.92], [5.34, 0.087, 10.374], [9.749, 9.414, 2.269], [4.255, 0.777, 4.807], [6.643, 2.523, 7.357], [1.858, 9.135, 4.006], [8.303, 0.01, 8.093], [0.259, 0.975, 8.706], [2.946, 3.433, 10.641], [5.684, 8.194, 8.889], [1.028, 3.531, 8.254], [5.583, 0.023, 7.745], [7.002, 8.123, 0.878], [4.935, 1.837, 1.554], [10.684, 0.545, 3.338], [6.135, 6.595, 2.816], [8.51, 8.474, 9.283], [9.272, 6.637, 1.336], [7.936, 1.761, 2.405], [1.195, 7.002, 0.743], [8.985, 3.008, 5.245], [9.93, 0.322, 6.064], [4.027, 5.709, 8.588], [1.65, 0.68, 6.244]], "Sn": [[3.309, 3.064, 1.584], [1.487, 5.119, 4.381], [0.082, 5.502, 1.505], [5.931, 8.706, 2.512], [7.211, 6.112, 1.073], [7.483, 3.544, 8.92]]}}, "run_times": ["melt and quench on the learned potential PET-MAD-S 1.6, 3 runs (103 atoms): 3,756 to 5,622 s each on 16 vCPUs (AMD EPYC, Intel Xeon).", "r²SCAN response to a field in our DFT code, 4 runs (100 to 103 atoms): 30 to 36 s each on one H100."]}